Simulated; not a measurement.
{"formula": "K3(B12H12)I", "space_group": "R-3m", "property": "orbital make-up of the electronic states", "method": {"name": "r²SCAN, with Löwdin's projections of the states", "program": "our DFT code", "known_error": "In our tests on 61 crystals, our DFT code and VASP agreed within 0.05 eV on a centre and 1 point on a share nine times in ten, but another choice of orbitals often changes a share by 10 to 60% of itself, and typically moves a centre by 0.1 eV, or by 0.3 for an early metal's d and 0.7 for a metal's p."}, "notes": ["Our DFT code projects the states on free atoms' orbitals, made orthogonal by Löwdin's method, and our own script averages over energy, so counts and shares are approximate.", "A shell's centre is the mean energy of the middle 80% of its filled states, over all its element's atoms, and its marks are the means around their 10% and 90% points. Its count includes its share of the bonds, so a formally empty shell has one too.", "Energies are from the valence-band top, and states are counted down to −12 eV, or −17 for K 3p, B 2p and I 5p. A shell may have gaps between its marks, so its centre is a mean and needn't be a level. Weight in a distant band can pull a mark far out, and the centre too.", "The shares of the highest filled and the lowest empty state are means over any states that are degenerate with them. Those within 0.3 eV can differ, since a flatter band nearby can outweigh that state.", "These states are calculated without spin–orbit coupling, which would split I 5p.", "The remaining notes are on the crystal's structure and ground state.", "The gap in r²SCAN is typically 20 to 30% too narrow, by our tests.", "With spin–orbit coupling a gap in r²SCAN is usually too narrow, so it needn't be nearer the real one than the gap without."], "caution": "Some of these results are doubtful; see the notes after them.", "structure": {"cell": {"a": 10.193, "c": 11.193}, "sites": [["K", "9d", 0.5, 0, 0.5], ["B", "18h", 0.0579, 0.9421, 0.3801], ["B", "18h", 0.0939, 0.9061, 0.5285], ["H", "18h", 0.0989, 0.9011, 0.2951], ["H", "18h", 0.1605, 0.8395, 0.55], ["I", "3a", 0, 0, 0]], "relaxed_in": "r²SCAN", "starting_structure": "a measured one from the Crystallography Open Database"}, "values": {"filled_shells": {"K 3p": {"electrons_per_atom": 6.0, "centre_eV": -12.42, "lower_mark_eV": -12.5, "upper_mark_eV": -12.4}, "B 2p": {"electrons_per_atom": 2.5, "centre_eV": null, "lower_mark_eV": null, "upper_mark_eV": -0.8}, "H 1s": {"electrons_per_atom": 1.0, "centre_eV": -3.14, "lower_mark_eV": -6.2, "upper_mark_eV": -0.9}, "I 5p": {"electrons_per_atom": 5.7, "centre_eV": -0.25, "lower_mark_eV": -1.0, "upper_mark_eV": -0.1}}, "shares_within_0.3_eV_of_the_valence_band_top_percent": {"I 5p": 82, "B 2p": 11, "H 1s": 4, "the rest": 3}, "shares_within_0.3_eV_of_the_conduction_band_bottom_percent": {"H 1s": 11, "B 2p": 8, "I 5p": 1, "the rest": 80}, "shares_of_the_highest_filled_state_percent": {"I 5p": 78, "B 2p": 14, "H 1s": 6, "the rest": 1}, "shares_of_the_lowest_empty_state_percent": {"H 1s": 11, "B 2p": 8, "the rest": 81}}, "ground_state": {"method": "r²SCAN", "program": "our DFT code", "energy_above_hull_meV_per_atom": 6, "magnetic_order": "none"}, "notes_on_the_results": {"notes": ["Part of B 2p lies far down, among the s bands, which pull its lower mark down to −8.4 eV, and can pull its centre too, which comes out at −2.91 eV, so neither is given as a value.", "The highest energy at which K 3p holds most of the states is −12.32 eV, and the next band begins 1.80 eV above that.", "The rest of the states lies in shells that aren't named, such as most elements' outer s, or in no orbital, as between the atoms. At the conduction-band bottom it is so large that the named shells are a poor description. Most metals' empty p shells aren't projected on, so their neighbours' counts and shares take in part of that weight."]}, "run_times": {"this_property": ["Our DFT code, r²SCAN single point with density of states (28 atoms, 4×4×4 k-mesh, 8×8×8 k-mesh for the density of states): 16 s on 16 vCPUs (AMD EPYC)."]}}